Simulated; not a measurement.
{"formula": "Ho2O3", "space_group": "Ia-3", "property": "surface energy and band edges", "of": {"face": "(2 0 1)", "termination": "O, with Ho at 0.86 Å, HoO2 at 1.03 Å, 2 O at 1.33 Å and O at 1.57 Å beneath it as cut"}, "method": {"name": "r²SCAN on a slab", "program": "our DFT code", "known_error": "In our r²SCAN tests on ten faces, ionisation energies were 0.8 eV too low on average and up to 1.7 (MgO and ZnO), and seven faces' affinities 0.4 eV off on average and up to 1.2; the surface energy is untested."}, "notes": ["The band edges are the crystal's own, and leave out the face's states in the gap.", "The cut isn't flat, but goes round some atoms.", "The cut breaks 17.8 Ho–O (2.23 to 2.32 Å) bonds per nm², for the two new faces together.", "The band edges leave out the 4f levels of Ho, which may really lie in the gap and set the ionisation energy or the affinity.", "The slab is bare and stoichiometric. A learned potential (PET-OMat) chose its cut and starting positions, from which r²SCAN relaxed it, with its middle held. A reconstruction may have been missed.", "The remaining notes are on the crystal's structure and ground state.", "Ho is calculated as trivalent, with its 4f electrons held in the core, so their moment and levels are left out. Its PAW file is pslibrary's, regenerated with an added f projector that was set by agreement with VASP.", "The gap in r²SCAN is usually too narrow, but the 4f levels that are left out, above all Pr's and Tb's, can really lie inside a wide gap, and make the real one narrower still."], "caution": "The crystal's structure or ground state is in some doubt; see the notes after the results.", "structure": {"cell": {"a": 10.526}, "sites": [["Ho", "8a", 0, 0, 0], ["Ho", "24d", 0.2827, 0, 0.25], ["O", "48e", 0.0984, 0.1411, 0.6297]], "relaxed_in": "r²SCAN", "starting_structure": "a measured one from the Crystallography Open Database", "slab": {"atoms": 320, "thickness_A": 18.8, "surface_cell": {"a": 10.53, "b": 23.54, "gamma": 90.0}}}, "values": {"surface_energy_J_per_m2": 2.01, "ionisation_energy_eV": 6.21, "electron_affinity_eV": 1.67, "gap_at_face_eV": 2.73, "filled_surface_states_above_valence_top_eV": 1.11, "empty_surface_states_below_conduction_bottom_eV": 0.7, "tensile_surface_stress_averaged_over_directions_N_per_m": -0.6, "outer_atoms_move_out_from_slab_middle_A": {"O": -0.07}}, "ground_state": {"method": "r²SCAN", "program": "our DFT code", "energy_above_hull_meV_per_atom": 0, "magnetic_order_without_4f_moments": "none"}, "notes_on_the_results": {"notes": ["A calculation of the band edges in HSE06 failed.", "The remaining notes are on the crystal's structure and ground state.", "Learned potentials relaxed some other structures of this formula and put them higher, and DFT didn't calculate them, so one may still be lower."]}, "run_times": {"this_property": ["The learned potential PET-OMat, first guess at the structure, which DFT may not use (40 atoms): 12 s on 4 vCPUs (AMD EPYC).", "The learned potential PET-OMat, screening and relaxations of candidate slabs, 7 runs: from 8 s (at most 128 atoms) to 4.5 min (at most 200 atoms, 1 face) on 16 vCPUs, summing to 16 min.", "Our DFT code, r²SCAN relaxation in a fixed cell, 6 runs (cell with vacuum): from 43 s (120 atoms, 4 k-points, 5 steps) to 6.4 min (320 atoms, 2 k-points, 4 steps) on 16 vCPUs, summing to 14 min.", "Our DFT code, r²SCAN single point, 14 runs: from 12 s (40 atoms, 22 k-points) to 5.5 min (40 atoms, 432 k-points) on 16 vCPUs, summing to 25 min.", "Our DFT code, r²SCAN single point, 2 runs (40 atoms): 46 s (32 k-points) and 2.1 min (36 k-points) on 4 vCPUs (Intel Xeon).", "Our DFT code, r²SCAN single point (240 atoms, 18 k-points, cell with vacuum): 29 min on 32 vCPUs (Intel Xeon).", "Our DFT code, r²SCAN single point with band energies, 3 runs (cell with vacuum): from 3.6 min (120 atoms, 9 k-points, bands at 14 k-points) to 6.1 min (320 atoms, 2 k-points, bands at 9 k-points) on 16 vCPUs, summing to 14 min.", "Our DFT code, r²SCAN single point with band energies, 2 runs (40 atoms, bands at 1 k-point): 16 s (2×2×2 k-mesh) and 22 s (3×3×3 k-mesh) on 4 vCPUs (Intel Xeon).", "Our DFT code, HSE06 single point with band energies (40 atoms, 2×2×2 k-mesh, bands at 1 k-point): 79 s on 16 vCPUs (AMD EPYC).", "Our DFT code, HSE06 single point, 2 runs (cell with vacuum): 37 min (160 atoms, 1 k-point) and 72 min (80 atoms, 4 k-points) on 32 vCPUs (Intel Xeon).", "Our DFT code, HSE06 single point, out of memory (200 atoms, 2 k-points, cell with vacuum): 56 s on 16 vCPUs (AMD EPYC).", "Together these used 93 vCPU-hours.", "These runs were for 4 cuts of its faces together."]}}